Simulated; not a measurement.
{"formula": "SrGd2Co2O7", "space_group": "P2_1", "property": "magnetic ground state among collinear orders", "method": {"name": "r²SCAN+U (U = 2.3 eV on Co)", "program": "dft", "known_error": "On oxides and halides with a U in our tests, it told rightly whether a magnet has a net moment or is an antiferromagnet in 158 of 184, missed measured ordered moments by 0.3 μB on average, and gave an order to 10 of 11 that really have none. Its competing phases and elements may have used any of our builds. Put on one zero, their energies agreed within 0.13 meV per atom in nine of ten, but about one magnetic run in fifty ended in another state."}, "notes": ["The moments are spins alone, and a site's is that within a sphere whose radius is about 0.4 of its atom's shortest bond.", "A label such as Gd3 counts that element's sites, in the structure's order.", "In our tests on oxides, the gap in r²SCAN with a U missed measured ones by 0.5 eV on average, and was about as often too wide as too narrow.", "With a U, an order of the d orbitals can distort a crystal far more than it really does."], "caution": "Some of these results are doubtful; see the notes after them.", "values": {"magnetic_order": "antiferromagnetic", "kind_of_order_is_decided_in_this_method": false, "net_moment_μB_per_formula_unit": 0.0, "site_moments_μB": {"Gd3": [6.83, -6.83], "Gd1": [6.85, -6.85], "Gd2": [6.84, -6.84], "Gd4": [6.83, -6.83], "Co3": [2.82, -2.82], "Co1": [1.56, -1.56], "Co2": [2.84, -2.84], "Co4": [2.36, -2.36], "O4": [0.04, -0.04], "O11": [0.04, -0.04], "O1": [0.04, -0.04], "O14": [0.2, -0.2], "O5": [0.09, -0.09], "O8": [0.09, -0.09], "O12": [0.05, -0.05], "O2": [0.03, -0.03], "O3": [0.07, -0.07]}, "list_of_orders": [{"order": "parallel spins", "energy_meV_per_magnetic_atom": 0}, {"order": "spins opposed in none of the Co–Co pairs at 3.79 Å, none at 3.86 Å, none at 3.94 Å, all at 6.49 Å and none of the Co–Gd pairs at 3.10 Å", "energy_meV_per_magnetic_atom": 0.8}, {"order": "spins opposed in none of the Co–Co pairs at 3.79 Å, none at 3.86 Å, none at 3.94 Å, all at 6.49 Å and all of the Co–Gd pairs at 3.10 Å", "energy_meV_per_magnetic_atom": 2.0}, {"order": "Co opposed to Gd (spins opposed in none of the Co–Co pairs at 3.79 Å, none at 3.86 Å, none at 3.94 Å, none at 6.49 Å and all of the Co–Gd pairs at 3.10 Å)", "energy_meV_per_magnetic_atom": 4.1}, {"order": "the ground state's order (spins opposed in half of the Co–Co pairs at 3.79 Å, half at 3.86 Å, half at 3.94 Å, 3/4 at 6.49 Å and 1/4 of the Co–Gd pairs at 3.10 Å)", "energy_meV_per_magnetic_atom": 13.1}, {"order": "spins opposed in all of the Co–Co pairs at 3.79 Å, all at 3.86 Å, all at 3.94 Å, half at 6.49 Å and half of the Co–Gd pairs at 3.10 Å", "energy_meV_per_magnetic_atom": 171}]}, "structure": {"cell": {"a": 5.452, "b": 5.473, "c": 19.514, "beta": 90.15}, "sites": [["Sr", "2a", 0.0036, 0, 0.2515], ["Sr", "2a", 0.4909, 0.4879, 0.2511], ["Gd", "2a", 0.0207, 0.0125, 0.4314], ["Gd", "2a", 0.0235, 0.011, 0.0685], ["Gd", "2a", 0.4794, 0.4653, 0.0682], ["Gd", "2a", 0.4836, 0.4704, 0.4312], ["Co", "2a", 0.0035, 0.9956, 0.6471], ["Co", "2a", 0.004, 0.9946, 0.848], ["Co", "2a", 0.492, 0.4821, 0.8446], ["Co", "2a", 0.4965, 0.4885, 0.6492], ["O", "2a", 0.0377, 0.0306, 0.7451], ["O", "2a", 0.043, 0.4438, 0.4559], ["O", "2a", 0.0508, 0.4361, 0.0419], ["O", "2a", 0.2408, 0.2506, 0.3429], ["O", "2a", 0.2414, 0.7457, 0.8561], ["O", "2a", 0.2426, 0.2369, 0.6265], ["O", "2a", 0.2428, 0.7371, 0.3588], ["O", "2a", 0.2452, 0.7309, 0.1431], ["O", "2a", 0.2446, 0.7494, 0.6428], ["O", "2a", 0.253, 0.2372, 0.1598], ["O", "2a", 0.2536, 0.244, 0.8736], ["O", "2a", 0.4486, 0.0429, 0.0421], ["O", "2a", 0.4507, 0.0477, 0.4584], ["O", "2a", 0.4708, 0.4593, 0.7504]], "relaxed_in": "r²SCAN+U (U = 2.3 eV on Co)", "starting_structure": "a calculated one from the Materials Project"}, "ground_state": {"method": "r²SCAN+U", "program": "dft", "energy_above_hull_meV_per_atom": 38}, "notes_on_the_results": {"notes": ["The lowest orders lie so close that the rougher and the final runs rank them differently, so the kind of order isn't decided.", "By their coarse meshes of k-points, the list's energies can be several meV off.", "The crystal's relaxation began in space group P4_2/mnm with 48 atoms in the primitive cell, and didn't keep that symmetry.", "Co spins are opposed in all of the Co2–Co3 pairs at 3.77 Å and in none of the Co1–Co4 pairs at 3.81 Å. Gd spins are parallel out to 3.56 Å, and opposed in all of the Gd1–Gd4 pairs at 3.81 Å and in all of the Gd2–Gd3 pairs at 3.82 Å. The pairs of Co spins that O bridges at over 140° are Co–O–Co at 3.77 Å (148°) and 3.96 Å (173°), all opposed; Co–O–Co at 3.81 Å (155 to 169°) and 3.86 Å (168 to 174°), half opposed; and Co–O–Co at 3.92 Å (164 to 170°), all parallel.", "This is the lowest state found from 88 collinear starts. The list's distances and energies, per Gd or Co atom, are from rougher runs with fewer k-points, on one structure close to the final one. With the two compared states relaxed and with the full k-points, this state lies 1.6 meV per Gd or Co atom below parallel spins. The list leaves out further states, from +56 up. In the list, the states at 0, +0.8, +2.0, +4.1 and +171 are metals.", "This order ends lower than in the list, after a relaxation that shifts atoms by up to 0.10 Å.", "The electrons with a U may settle in several states, and this is the lowest that a search found in this cell. The orbitals with a U have less symmetry than the starting structure, and the atoms were free to follow. A run that starts from free atoms' orbitals, with high parallel spins, ends instead in a metal. That lies 2 meV per atom above the lowest state that a search of the orbitals finds, with both on a starting guess that a learned potential had relaxed and DFT hadn't."]}}